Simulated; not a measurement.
{"formula": "TmPt3", "space_group": "Pm-3m", "property": "relaxed structure and ground state", "method": {"name": "PBE", "program": "VASP 6.6.1", "in_general": "The crystal is relaxed with density functional theory in VASP, a plane-wave PAW code, using PBE, a GGA functional, with spin. DFT starts from a learned potential's guess (PET-MAD or PET-OMat) where that lies near the starting structure, and from the starting structure too where the guess goes far. A few collinear magnetic orders are tried wherever a moment survives, and the relaxation keeps the starting symmetry unless such an order lowers it. All this is at 0 K, for perfectly ordered crystals, without zero-point energy, spin–orbit coupling, a Hubbard U or long-range dispersion forces. VASP gives the energies, forces and stresses, and our own optimiser moves the atoms and the cell, with the stress corrected for the finite cutoff.", "caveats": ["Holding 4f in the core can leave false steps in formation energy against La and Lu, which keep it in the valence. We haven't measured them in PBE. A frozen 4f shell overstates the lanthanides' contraction. In our r²SCAN tests against measured cells, insulators' volumes were typically 2% too large with Pr or Nd and 1 to 2% too small with Dy to Tm, against 0.5% too large with Y, La or Lu.", "Our PAW files hold the 4f electrons of Tm in the core, as those of a trivalent ion, so its 4f moments and levels are left out unless a method treats that shell by name."]}, "notes": ["Tm is calculated as trivalent, with its 4f electrons held in the core, so their moment and levels are left out.", "Holding 4f in the core can leave false steps in formation energy against La and Lu, which keep it in the valence. We haven't measured them in PBE. A frozen 4f shell overstates the lanthanides' contraction. In our r²SCAN tests against measured cells, insulators' volumes were typically 2% too large with Pr or Nd and 1 to 2% too small with Dy to Tm, against 0.5% too large with Y, La or Lu."], "structure": {"cell": {"a": 4.09}, "sites": [["Tm", "1a", 0, 0, 0], ["Pt", "3c", 0, 0.5, 0.5]], "relaxed_in": "PBE", "starting_structure": "a measured one from the Crystallography Open Database", "before_relaxation": {"space_group": "Pm-3m", "cell": {"a": 4.04}, "sites": [["Tm", "1a", 0, 0, 0], ["Pt", "3c", 0, 0.5, 0.5]]}}, "values": {"volume_Å3_per_atom": 17.1, "density_g_per_cm3": 18.31, "formation_energy_eV_per_atom": -1.064, "band_gap_eV": 0.0, "magnetic_order_without_4f_moments": "none"}, "measured": ["Measured at an unlisted temperature: a = 4.040 Å (Erdmann and Keller, Journal of Solid State Chemistry 7, 40, 1973; COD 1523571). The relaxed volume is 3.8% larger."], "notes_on_the_results": {"notes": ["Relaxed TmPt₃: space group Pm-3m, 4 atoms in the primitive cell, 17.10 Å³ per atom, 18.31 g/cm³", "Neighbours: Tm has 12 Pt at 2.89 Å [cuboctahedron]. Pt has 4 Tm at 2.89 Å and 8 Pt at 2.89 Å [cuboctahedron].", "Formation energy: −1.064 eV per atom, from hcp Tm (space group P6_3/mmc) and fcc Pt (space group Fm-3m).", "Magnetism: no moments. No lower state came from starting with parallel or opposed spins. Tm's 4f moment is left out, since its 4f electrons are held in the core.", "Band gap (PBE): none, so it is a metal. The density of states at the Fermi level, averaged over about 0.1 eV, is 0.79 per eV per atom."]}, "run_times": {"this_calculation": ["VASP, PBE single point, 10 runs (light settings): from 10 s (4 atoms, 500 k-points) to 48 s (8 atoms, 216 k-points, spin-polarised) on 16 vCPUs, summing to 4.1 min.", "The learned potential PET-OMat, finite-difference Hessian to precondition DFT's relaxation, 2 runs (4 atoms): 8 to 9 s each on 4 vCPUs (AMD EPYC).", "VASP, PBE relaxation, 2 runs (4 atoms, 2 steps): 21 s (500 k-points) and 34 s (1,458 k-points) on 16 vCPUs (AMD EPYC).", "VASP, PBE single point with band energies (4 atoms, 686 k-points, bands at 78 k-points): 17 s on 16 vCPUs (Intel Xeon).", "Together these used 86 vCPU-minutes."]}}